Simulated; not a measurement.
{"formula": "La3Sc2Sn3", "space_group": "P6_3/mcm", "property": "orbital make-up of the electronic states", "method": {"name": "r²SCAN, with Löwdin's projections of the states", "program": "our DFT code", "known_error": "In our tests on 61 crystals, our DFT code and VASP agreed within 0.05 eV on a centre and 1 point on a share nine times in ten, but another choice of orbitals often changes a share by 10 to 60% of itself, and typically moves a centre by 0.1 eV, or by 0.3 for an early metal's d and 0.7 for a metal's p."}, "notes": ["Our DFT code projects the states on free atoms' orbitals, made orthogonal by Löwdin's method, and our own script averages over energy, so counts and shares are approximate.", "A shell's centre is the mean energy of the middle 80% of its filled states, over all its element's atoms, and its marks are the means around their 10% and 90% points. Its count includes its share of the bonds, so a formally empty shell has one too.", "Energies are from the Fermi level, and states are counted down to −12 eV, or −17 for La 5d, Sc 3d, Sn 5s and Sn 5p. A shell may have gaps between its marks, so its centre is a mean and needn't be a level. Weight in a distant band can pull a mark far out, and the centre too.", "Densities of states are of both spins, and are converged to about 5%, except beside narrow peaks and in dips. Those at the Fermi level are averaged over about 0.1 eV, so beside a steep edge they take in its tail.", "The rest of the states lies in shells that aren't named, such as most elements' outer s, or in no orbital, as between the atoms. Most metals' empty p shells aren't projected on, so their neighbours' counts and shares take in part of that weight.", "The d shells of La and Sc are wide enough to take in part of the neighbours' states, so their weight in the filled states and at the Fermi level can be too high.", "The f shell of La is empty in the free atom, so its count is mixed in from other states, and its weight in the filled states and at the Fermi level depends much on the projection.", "These states are calculated without spin–orbit coupling, which would split Sn 5p.", "The remaining notes are on the crystal's structure and ground state.", "r²SCAN can give a metal moments that are too large, or that the real one lacks, and can choose the wrong order."], "structure": {"cell": {"a": 9.216, "c": 6.504}, "sites": [["La", "6g", 0.2567, 0, 0.25], ["Sc", "4d", "1/3", "2/3", 0], ["Sn", "6g", 0.6039, 0, 0.25]], "relaxed_in": "r²SCAN", "starting_structure": "a calculated one from the Alexandria database"}, "values": {"filled_shells": {"La 5d": {"electrons_per_atom": 2.2, "centre_eV": -1.62, "lower_mark_eV": -5.4, "upper_mark_eV": -0.4}, "La 4f": {"electrons_per_atom": 0.1, "centre_eV": -1.27, "lower_mark_eV": -3.6, "upper_mark_eV": -0.3}, "Sc 3d": {"electrons_per_atom": 1.7, "centre_eV": -1.23, "lower_mark_eV": -4.0, "upper_mark_eV": -0.2}, "Sn 5s": {"electrons_per_atom": 1.4, "centre_eV": -7.15, "lower_mark_eV": -7.9, "upper_mark_eV": -5.7}, "Sn 5p": {"electrons_per_atom": 3.1, "centre_eV": -1.87, "lower_mark_eV": -3.3, "upper_mark_eV": -0.8}}, "states_at_the_fermi_level_per_eV_per_atom": 0.57, "mean_states_per_eV_per_atom_in_ranges_from_the_fermi_level": {"−1.5 to 0 eV": 0.83, "−0.3 to 0 eV": 0.53, "0 to 0.3 eV": 0.77, "0 to 1.5 eV": 1.06}, "shares_at_the_fermi_level_percent": {"Sc 3d": 46, "La 5d": 38, "Sn 5p": 6, "La 4f": 3, "the rest": 8}, "states_at_the_fermi_level_per_eV_per_atom_of_its_element": {"La 5d": 0.57, "La 4f": 0.047, "Sc 3d": 1.04, "Sn 5s": 0.005, "Sn 5p": 0.089}}, "ground_state": {"method": "r²SCAN", "program": "our DFT code", "energy_above_hull_meV_per_atom": 73, "magnetic_order": "ferromagnetic"}, "notes_on_the_results": {"notes": ["Within 1.5 eV of the Fermi level the density of states, per eV and atom and averaged over about 0.1 eV, is highest (1.57) at the upper end of that range. Within 1.5 eV of the Fermi level it is lowest (0.52) at −0.10 eV."]}, "run_times": {"this_property": ["Our DFT code, r²SCAN single point with density of states (16 atoms, 150 k-points, 810-point k-mesh for the density of states, spin-polarised): 2.0 min on 16 vCPUs (Intel Xeon)."]}}